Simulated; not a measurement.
{"formula": "Cs2UO2(P2O7)", "space_group": "Pmmn", "property": "effective masses", "method": {"name": "r²SCAN without spin–orbit coupling or phonons, as the bare bands' conductivity masses, averaged over each edge's carriers at 300 K", "program": "The DFT code and BoltzTraP2 26.3.1"}, "notes": ["A carrier's mass is the harmonic mean over directions.", "The distance to the next band is the least at one k-point, among the states within 0.1 eV of the edge.", "A density-of-states mass gives the effective density of states at 300 K, and can lie under the conductivity mass where a band isn't parabolic.", "Values are capped at 50 mₑ. A heavier mass is only rough, and the interpolation's noise can make it far too light.", "In reality an actinide's 5f bands are much changed by spin–orbit coupling and by correlation, which are left out, so the figures for any edge that is made of them are only a rough guide.", "Coordinates of k are in the reciprocal axes of the conventional cell.", "The remaining notes are on the crystal's structure and ground state.", "Where empty 5f levels set the gap, that in r²SCAN can be far narrower than a hybrid functional's, and we haven't tested it against measurement.", "With spin–orbit coupling a gap in r²SCAN is usually too narrow, so it needn't be nearer the real one than the gap without."], "caution": "Some of these results are doubtful; see the notes after them.", "values": {"electron_mass_mₑ": "over 50", "electron_masses_by_direction_mₑ": {"along a": "over 50", "along b": "over 50", "along c": "over 50"}, "electron_density_of_states_mass_mₑ": 37, "effective_density_of_conduction_states_at_300_K_per_cm3": 5.7e+21, "conduction_bottom_at": "zone-boundary point k = (0, 0, 0.5)", "distance_to_the_next_conduction_band_eV": 0.0, "hole_mass_mₑ": 7.8, "hole_masses_by_direction_mₑ": {"along b": 4.7, "along a": 11, "along c": 13}, "hole_density_of_states_mass_mₑ": 5.9, "effective_density_of_valence_states_at_300_K_per_cm3": 3.6e+20, "valence_top_at": "Γ", "distance_to_the_next_valence_band_eV": 0.0}, "structure": {"origin_choice": 2, "cell": {"a": 12.691, "b": 12.835, "c": 6.192}, "sites": [["Cs", "4e", 0.25, 0.0737, 0.4832], ["Cs", "4f", 0.5719, 0.25, 0.4926], ["U", "4c", 0, 0, 0], ["P", "4e", 0.25, 0.6328, 0.9938], ["P", "4f", 0.1313, 0.25, 0.9879], ["O", "2a", 0.25, 0.25, 0.0862], ["O", "2b", 0.25, 0.75, 0.0909], ["O", "4e", 0.25, 0.6331, 0.754], ["O", "4f", 0.1325, 0.25, 0.7483], ["O", "8g", 0.0453, 0.0118, 0.7274], ["O", "8g", 0.0811, 0.1535, 0.0942], ["O", "8g", 0.1515, 0.5849, 0.1004]], "relaxed_in": "r²SCAN", "starting_structure": "a calculated one from the Materials Project"}, "ground_state": {"method": "r²SCAN", "program": "dft", "energy_above_hull_meV_per_atom": 0, "magnetic_order": "none"}, "notes_on_the_results": {"notes": ["The conduction band comes within 0.02 eV of its bottom at Γ too.", "Electrons, whose edge lies at the zone-boundary point k = (0, 0, 0.5): 450 mₑ along a, 3700 along b and 4700 along c, with a harmonic mean of 1100. Their band comes within 0.02 eV of that edge at Γ, where the gap counts as direct. Their density-of-states mass, with all bands and valleys, is 37.3 mₑ. At the edge's own wavevector, the next band lies 0.01 eV higher. Among the states within 0.1 eV of the edge, that vertical distance falls to zero.", "A check of the slopes at some points suggests that the interpolation makes the electrons about 7% too light.", "The remaining notes are on the crystal's structure and ground state.", "The ground state's band edges weren't searched for again with spin–orbit coupling, so its gap with that may be too wide."], "on_the_method": {"known_error": "We have no test on bands as narrow as its electrons' and holes', whose masses depend strongly on the functional, and whose real carriers often hop as small polarons."}}, "run_times": {"this_property": ["r²SCAN single point with band energies, 5 runs (56 atoms, 12 k-points): from 27 s (bands at 18 k-points) to 2.7 min (bands at 320 k-points) on 16 vCPUs (AMD EPYC), summing to 8.3 min.", "BoltzTraP2, band interpolation and Boltzmann transport (56 atoms, 27 bands, 180 irreducible k-points): 7 s on 4 vCPUs (AMD EPYC).", "Together these used 2.2 vCPU-hours."]}}